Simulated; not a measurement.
{"formula": "ZrTa3Fe8", "space_group": "R3m", "property": "magnetic ground state among collinear orders", "method": {"name": "r²SCAN", "program": "dft", "known_error": "On metals of V to Ni other than oxides and halides in our tests, it told rightly whether a magnet has a net moment or is an antiferromagnet in 82 of 96, made strong magnets' net moments 14% too large on average, and gave moments to 13 of 22 that have no magnetic order. Its competing phases and elements may have used any of our builds. Put on one zero, their energies agreed within 0.13 meV per atom in nine of ten, but about one magnetic run in fifty ended in another state."}, "notes": ["The moments are spins alone, and a site's is that within a sphere whose radius is about 0.4 of its atom's shortest bond.", "A label such as Ta1 counts that element's sites, in the structure's order.", "The values with spin–orbit coupling rest on a further run, with no atom moved and the spins started along c. All the others leave it out.", "The polarisation is averaged over about 0.1 eV.", "Moments that are too large can reverse the polarisation's sign, as they do in iron.", "r²SCAN puts the magnetic metals Cr, Fe and Co too low in energy beside many of their compounds, so one that has been made can seem unstable, most of all where that element is among its competing phases.", "In our tests r²SCAN made most magnetic metals' net moments too large, a few by over half. A weak moment can be several times too large, and even a large one may not be real."], "caution": "Some of these results are doubtful; see the notes after them.", "structure": {"cell": {"a": 4.887, "c": 23.97}, "sites": [["Zr", "3a", 0, 0, 0], ["Ta", "3a", 0, 0, 0.127], ["Ta", "3a", 0, 0, 0.4986], ["Ta", "3a", 0, 0, 0.6216], ["Fe", "3a", 0, 0, 0.3116], ["Fe", "3a", 0, 0, 0.8122], ["Fe", "9b", 0.1667, 0.8333, 0.3962], ["Fe", "9b", 0.1669, 0.8331, 0.8946]], "relaxed_in": "r²SCAN", "starting_structure": "a calculated one from the Alexandria database"}, "values": {"magnetic_order": "ferrimagnetic", "kind_of_order_is_decided_in_this_method": true, "net_moment_μB_per_formula_unit": 15.98, "magnetisation_T": 1.13, "site_moments_μB": {"Zr": -0.49, "Ta1": -0.34, "Ta2": -0.24, "Ta3": -0.53, "Fe1": 2.42, "Fe2": 2.42, "Fe3": 2.43, "Fe4": 2.41}, "spin_polarisation_at_fermi_level_percent": 34, "with_spin_orbit": {"sizes_of_spin_moments_μB": {"Zr": 0.48, "Ta": {"from": 0.25, "to": 0.51}, "Fe": 2.41}, "net_spin_moment_μB_per_formula_unit": 15.89}, "without_it_on_the_same_k_points": {"sizes_of_spin_moments_μB": {"Zr": 0.48, "Ta": {"from": 0.25, "to": 0.52}, "Fe": 2.41}, "net_spin_moment_μB_per_formula_unit": 15.92}, "list_of_orders": [{"order": "parallel spins on Fe1, Fe2, Fe3 and Fe4 with Ta3 opposed", "energy_meV_per_magnetic_atom": 0}, {"order": "spins opposed in all of the Fe2–Fe4 pairs at 2.43 Å, none of the Fe2–Fe3 pairs at 2.43 Å, none of the Fe1–Fe4 pairs at 2.45 Å and none of the Fe1–Fe3 pairs at 2.47 Å", "energy_meV_per_magnetic_atom": 21}, {"order": "spins opposed in none of the Fe2–Fe4 pairs at 2.43 Å, all of the Fe2–Fe3 pairs at 2.43 Å, none of the Fe1–Fe4 pairs at 2.45 Å and none of the Fe1–Fe3 pairs at 2.47 Å", "energy_meV_per_magnetic_atom": 24}]}, "ground_state": {"method": "r²SCAN", "program": "dft", "energy_above_hull_meV_per_atom": 18}, "notes_on_the_results": {"notes": ["By their coarse meshes of k-points, the list's energies can be several meV off.", "This is the lowest state found from 20 collinear starts. The list's distances and energies, per Fe, are from rougher runs with fewer k-points, on the structure relaxed from parallel spins. With the two compared states relaxed and with the full k-points, the best other state whose large spins aren't parallel lies 17.5 meV per Fe higher. The best other state turns over less often than the simplest orders do, as with two layers up and two down, or unevenly, as with one spin in four. Against parallel spins, the lowest of the simplest lies at +52 meV per Fe with the full k-points. The list leaves out further states, from +35 up."]}}